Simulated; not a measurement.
{"formula": "CaPb", "space_group": "P4/mmm", "property": "Bader charges", "method": {"name": "r²SCAN, with Bader's analysis of the density", "program": "our DFT code", "known_error": "In our tests on over 100 crystals, our DFT code's and VASP's mean charges of an element differed by 0.01 e in the median, and by about 0.3 e at most, in perchlorates, where our DFT code's match a calculation with all the electrons."}, "notes": ["A Bader charge is not an oxidation state: in a salt it's usually smaller, and in an alloy it also counts how the atoms share the space.", "Our own script averages the atoms' charges, and gives any maximum of the density on a bond between two like atoms of a non-metal or metalloid to those atoms.", "Electrons between the atoms, as in an electride, count as an atom's unless the density has a maximum there.", "The values leave out spin–orbit coupling."], "values": {"mean_charges_e": {"Ca": 1.32, "Pb": -1.32}, "mean_basin_volumes_Å3": {"Ca": 15.8, "Pb": 43.0}}, "structure": {"cell": {"a": 3.578, "c": 4.596}, "sites": [["Ca", "1a", 0, 0, 0], ["Pb", "1d", 0.5, 0.5, 0.5]], "relaxed_in": "r²SCAN", "starting_structure": "a calculated one from the Materials Project"}, "ground_state": {"method": "r²SCAN", "program": "our DFT code", "energy_above_hull_meV_per_atom": 0, "magnetic_order": "none"}, "run_times": {"this_property": ["Our DFT code, r²SCAN single point with Bader charges (2 atoms, 3,380 k-points): 10 s on 4 vCPUs (AMD EPYC)."]}}